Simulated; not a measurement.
{"formula": "La2ZnIrO6", "space_group": "P2_1/c", "property": "magnetic ground state among collinear orders", "method": {"name": "r²SCAN", "program": "The DFT code, and the DFT code for spin–orbit coupling, in r²SCAN's locally collinear form", "known_error": "On insulators without a U in our tests, it told rightly whether a magnet has a net moment or is an antiferromagnet in 124 of 135, missed measured ordered moments by 0.4 μB on average, and gave an order to 9 of 22 that really have none."}, "notes": ["The moments are spins alone, and a site's is that within a sphere whose radius is about 0.4 of its atom's shortest bond. That holds only a third to three quarters of a 4d or 5d ion's spin.", "A label such as O2 counts that element's sites, in the structure's order.", "The values with spin–orbit coupling rest on a further run, with no atom moved and the spins started along c. All the others leave it out.", "The ground state's two gaps alone don't show whether spin–orbit coupling has inverted the bands.", "The magnetic orders were compared without spin–orbit coupling, which is strong on Ir, and can change which is lowest."], "caution": "Some of these results are doubtful; see the notes after them.", "structure": {"cell": {"a": 5.592, "b": 5.72, "c": 9.633, "beta": 125.12}, "sites": [["La", "4e", 0.2349, 0.0521, 0.7487], ["Zn", "2a", 0, 0, 0], ["Ir", "2d", 0.5, 0, 0.5], ["O", "4e", 0.1552, 0.2053, 0.4515], ["O", "4e", 0.2586, 0.7132, 0.4544], ["O", "4e", 0.3429, 0.0192, 0.2543]], "relaxed_in": "r²SCAN", "starting_structure": "a calculated one from the Materials Project"}, "values": {"magnetic_order": "ferromagnetic", "kind_of_order_is_decided_in_this_method": false, "net_moment_μB_per_formula_unit": 1.0, "magnetisation_T": 0.092, "site_moments_μB": {"Ir": 0.47, "O2": 0.07, "O3": 0.07}, "with_spin_orbit": {"sizes_of_spin_moments_μB": {"Ir": 0.13}, "net_spin_moment_μB_per_formula_unit": 0.22}, "without_it_on_the_same_k_points": {"sizes_of_spin_moments_μB": {"Ir": 0.47}, "net_spin_moment_μB_per_formula_unit": 1.0}, "list_of_orders": [{"order": "parallel spins", "energy_meV_per_magnetic_atom": 0}, {"order": "spins opposed in all of the Ir–Ir pairs at 5.60 Å, none at 5.63 Å and none at 5.72 Å", "energy_meV_per_magnetic_atom": 0.6}, {"order": "spins opposed in 1/3 of the Ir–Ir pairs at 5.60 Å, half at 5.63 Å and none at 5.72 Å", "energy_meV_per_magnetic_atom": 0.7}, {"order": "spins opposed in 1/3 of the Ir–Ir pairs at 5.60 Å, all at 5.63 Å and none at 5.72 Å", "energy_meV_per_magnetic_atom": 2.1}]}, "measured": ["The measured magnetic order is antiferromagnetic, canted, with a net moment, at 1.8 K, by neutron diffraction, on a powder (Guo et al., arXiv:2102.01276, 2021).", "A real order can be non-collinear, or repeat over a longer distance than any of the few arrangements that are calculated.", "Measured: ordered moment 0.87 μB (monoclinic double perovskite, for Ir, 1.8 K, neutron powder diffraction)."], "ground_state": {"method": "r²SCAN", "program": "The DFT code, and the DFT code for spin–orbit coupling, in r²SCAN's locally collinear form", "energy_above_hull_meV_per_atom": 12}, "notes_on_the_results": {"notes": ["By their coarse meshes of k-points, the list's energies can be several meV off.", "The magnetic order is undecided, since the lowest states are too close to rank with confidence. One of them has opposed spins and no net moment, and the values are for another.", "This is the lowest state found from nine collinear starts. The list's distances and energies, per Ir, are from rougher runs with fewer k-points, on the structure relaxed from parallel spins. With the full k-points, and relaxed only where that promised a gain, the best other state lies 0.5 meV per Ir higher. The gap depends on the order: in r²SCAN and on the same k-points, another state, with opposed spins and no net moment, has a gap that is 0.16 eV wider. The list leaves out further states, from +2.1 up.", "Without a U, the gap in r²SCAN of a compound with moments on an open d shell can be several times too narrow.", "The two runs' gaps are 0.35 eV with the coupling and 0.19 eV without it. The gap with the coupling is given as it stands, so its difference from the ground state's own gap includes the change of PAW data. With the coupling, single spins ended up to 68° from their starting order and axis, so its changes include that.", "With spin–orbit coupling, Ir's spin density can point many ways within each atom, and r²SCAN has no unique form for that. The run with it takes the locally collinear form, which follows the spin's direction at each point. The gap and Ir's spin can depend strongly on that choice, and on the code. The projected form, which is the DFT code's default and takes only the spin along one axis, tends to give narrower gaps, and the multicollinear form wider ones. None is known to be the most accurate.", "The integral of the spin density's size, whatever its direction, is 1.01 μB per formula unit with the coupling and 1.07 without it."]}}